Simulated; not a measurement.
{"formula": "SbCl4F", "space_group": "I-4", "property": "electric field gradients and quadrupole couplings", "method": {"name": "r²SCAN+rVV10", "program": "dft", "known_error": "In our tests on 74 crystals, 83 quadrupole couplings of various elements lay typically 10% from the measured ones, and within 25% four times in five, though small ones can be far off."}, "notes": ["The gradients are for atoms at rest. Vzz is the tensor's principal value of largest size. A coupling is the size of eQVzz/h, for the isotope's tabulated quadrupole moment Q (Stone, IAEA, INDC(NDS)-0833, 2021). A site's number counts its element's sites in the structure's order.", "Spin–orbit coupling is left out, which can move the gradients at and beside Sb. In our tests it moved some heavy elements' by next to nothing, and Bi's in Bi₂Se₃ by over half."], "caution": "Some of these results are doubtful; see the notes after them.", "values": {"sites": {"Sb": {"Vzz_1e21_V_per_m2": -14.7, "asymmetry": 0.88, "isotope": "121Sb", "quadrupole_coupling_size_MHz": 193, "highest_NQR_line_MHz": 52.1}, "Cl1": {"Vzz_1e21_V_per_m2": 29.9, "asymmetry": 0.03, "Vzz_axis": "towards a neighbouring Sb", "isotope": "35Cl", "quadrupole_coupling_size_MHz": 59.0, "highest_NQR_line_MHz": 29.5}, "Cl2": {"Vzz_1e21_V_per_m2": 30.1, "asymmetry": 0.02, "Vzz_axis": "towards a neighbouring Sb", "isotope": "35Cl", "quadrupole_coupling_size_MHz": 59.5, "highest_NQR_line_MHz": 29.7}, "Cl3": {"Vzz_1e21_V_per_m2": 28.2, "asymmetry": 0.07, "Vzz_axis": "towards a neighbouring Sb", "isotope": "35Cl", "quadrupole_coupling_size_MHz": 55.8, "highest_NQR_line_MHz": 27.9}, "Cl4": {"Vzz_1e21_V_per_m2": 28.5, "asymmetry": 0.05, "Vzz_axis": "at right angles to c (towards a neighbouring Sb)", "isotope": "35Cl", "quadrupole_coupling_size_MHz": 56.3, "highest_NQR_line_MHz": 28.2}, "F": {"Vzz_1e21_V_per_m2": 19.1, "asymmetry": 0.1}}}, "structure": {"cell": {"a": 12.776, "c": 7.778}, "sites": [["Sb", "8g", 0.0485, 0.2245, 0.0314], ["Cl", "8g", 0.0419, 0.1696, 0.3155], ["Cl", "8g", 0.0373, 0.2303, 0.7349], ["Cl", "8g", 0.0581, 0.6313, 0.0713], ["Cl", "8g", 0.2002, 0.7122, 0.4529], ["F", "8g", 0.0798, 0.8775, 0.01]], "relaxed_in": "r²SCAN+rVV10", "starting_structure": "a calculated one from the Materials Project"}, "ground_state": {"method": "r²SCAN+rVV10", "program": "dft", "energy_above_hull_meV_per_atom": 0, "magnetic_order": "none"}, "notes_on_the_results": {"notes": ["By Löwdin's projections, Cl1's p orbital along the axis of Vzz holds 1.45 electrons, and the two across it 1.94 each on average; Cl2's p orbital along the axis of Vzz holds 1.44 electrons, and the two across it 1.94 each on average; Cl4's p orbital along the axis of Vzz holds 1.46 electrons, and the two across it 1.94 each on average. These counts move charge from anions to cations, so they compare only between sites with like neighbours, and to about 0.03 electron. In our tests such counts followed large changes of a gradient, but not always those of about 10%.", "Where the asymmetry is near 1, Vzz's sign and axis say little.", "The remaining notes are on the crystal's structure and ground state.", "In our tests on crystals of molecules, so narrow a gap in r²SCAN+rVV10 was typically 25 to 40% narrower than HSE06's, which may itself be too narrow."]}, "run_times": {"this_property": ["r²SCAN+rVV10 single point with electric field gradients (24 atoms, 81 k-points): 24 s on 16 vCPUs (AMD EPYC).", "r²SCAN+rVV10 single point (24 atoms, 81 k-points): 34 s on 16 vCPUs (AMD EPYC).", "Together these used 15 vCPU-minutes."]}}